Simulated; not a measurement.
{"formula": "KHF2", "space_group": "I4/mcm", "property": "the electronic and static permittivities, Born charges and optical vibrations at Γ", "method": {"name": "the dielectric response, starting from the crystal as relaxed in BLYP", "program": "our DFT code", "run_in": "BLYP", "as_run": ["Our DFT code calculated the response to a field and the vibrations at Γ by perturbation theory in BLYP, for the relaxed crystal."], "by_quantity": ["birefringence: BLYP, of the electrons alone, at long wavelengths; in size", "refractive index: BLYP, of the electrons alone, at long wavelengths"], "in_general": "Perturbation theory gives the electronic permittivity and, except in most magnets, the Born charges. Where it can't take the ground state's functional, another stands in. Harmonic vibrations give the ions' part. Against measurements, r²SCAN's electronic permittivity was typically 5% off (HSE06's 2%), at worst 31% high or 66% low, and the top frequency 3%. Across 120 crystals, r²SCAN's static permittivity was typically 4% off below 20, and 21% above. Our DFT code gives the electrons' response and force constants. A repeat uses VASP. Our own scripts take slopes where runs give only forces or Berry phases, impose symmetry and sum rules, find the modes, and apply Gonze and Lee's formulas."}, "notes": ["Our DFT code calculated the response to a field and the vibrations at Γ by perturbation theory in BLYP, for the relaxed crystal."], "structure": {"cell": {"a": 5.79, "c": 6.985}, "sites": [["K", "4a", 0, 0, 0.25], ["H", "4d", 0, 0.5, 0], ["F", "8h", 0.1409, 0.6409, 0]], "relaxed_in": "BLYP", "starting_structure": "a measured one from the Crystallography Open Database"}, "values": {"electronic_permittivity": 1.85, "static_permittivity": 7.4, "refractive_index": 1.362, "birefringence": 0.025, "lowest_optical_vibration_at_Γ_in_cm⁻¹": 97, "highest_vibration_at_Γ_without_the_longitudinal_shift_in_cm⁻¹": 1348, "highest_vibration_at_Γ_with_the_longitudinal_shift_in_cm⁻¹": 1656}, "notes_on_the_results": {"notes": ["Electronic permittivity ε∞, with the ions held: 1.88 in the plane of a and b and 1.81 along c, with a mean of 1.85. Well below the gap and above the vibrations, the mean gives a refractive index of 1.362, and the birefringence is 0.025, with the lower index for a field along c.", "Born charges in e, as means over directions: K +1.15, H +0.90 (principal values +0.31, +0.37 and +2.03), F −1.03 (principal values −1.52, −0.82 and −0.75).", "Static permittivity, with the ions free and the cell held: 8.23 in the plane of a and b and 5.89 along c, with a mean of 7.45. Of the 5.59 that the ions add to the mean, 3.30 comes from the vibration at 119 cm⁻¹ (kinetic energy 54% F and 45% K), 1.34 from that at 124 cm⁻¹ (50% K and 49% F) and 0.49 from that at 1348 cm⁻¹ (98% H). The polar vibrations' mean frequency, weighted by what each adds and taken over inverse squares, is 131 cm⁻¹.", "Optical vibrations at Γ, without the longitudinal shift, in cm⁻¹: 97, 104 (×2), 119 (×2), 119* (×2), 121, 124*, 145, 155* (×2), 172, 610, 618, 1204* (×2), 1220*, 1264, 1348* (×2). Those marked * are infrared-active. The lowest one's kinetic energy is 97% F, and the highest one's 98% H. With the field that a long polar wave brings, the highest frequency in any direction is 1656 cm⁻¹."]}, "run_times": {"this_calculation": ["Our DFT code, BLYP DFPT Γ-point phonons, permittivity and Born charges with their ground state (8 atoms, 72 k-points): 42 s on 4 vCPUs (Intel Xeon)."]}}